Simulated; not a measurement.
{"formula": "Y8C3O2", "space_group": "C2/m", "property": "electric field gradients and quadrupole couplings", "method": {"name": "r²SCAN", "program": "dft", "known_error": "In our tests on 74 crystals, 83 quadrupole couplings of various elements lay typically 10% from the measured ones, and within 25% four times in five, though small ones can be far off."}, "notes": ["The gradients are for atoms at rest. Vzz is the tensor's principal value of largest size. A coupling is the size of eQVzz/h, for the isotope's tabulated quadrupole moment Q (Stone, IAEA, INDC(NDS)-0833, 2021). A site's number counts its element's sites in the structure's order."], "caution": "Some of these results are doubtful; see the notes after them.", "structure": {"cell": {"a": 12.26, "b": 7.145, "c": 6.229, "beta": 109.34}, "sites": [["Y", "4i", 0.1187, 0, 0.7421], ["Y", "4i", 0.3778, 0, 0.2757], ["Y", "8j", 0.1221, 0.2382, 0.2593], ["C", "2a", 0, 0, 0], ["C", "4h", 0, 0.2543, 0.5], ["O", "4i", 0.2476, 0, 0.4864]], "relaxed_in": "r²SCAN", "starting_structure": "a calculated one from the Alexandria database"}, "values": {"sites": {"Y1": {"Vzz_1e21_V_per_m2": -1.55, "asymmetry": 0.96}, "Y2": {"Vzz_1e21_V_per_m2": 6.06, "asymmetry": 0.14}, "Y3": {"Vzz_1e21_V_per_m2": 5.41, "asymmetry": 0.76}, "C1": {"Vzz_1e21_V_per_m2": -0.55, "asymmetry": 0.05}, "C2": {"Vzz_1e21_V_per_m2": -0.42, "asymmetry": 0.66}, "O": {"Vzz_1e21_V_per_m2": -1.05, "asymmetry": 0.61, "Vzz_axis": "along a", "isotope": "17O", "quadrupole_coupling_size_MHz": 0.647, "highest_NQR_line_MHz": 0.183}}}, "ground_state": {"method": "r²SCAN", "program": "dft", "energy_above_hull_meV_per_atom": 34, "magnetic_order": "none"}, "notes_on_the_results": {"notes": ["By Löwdin's projections, O's p orbital along the axis of Vzz holds 1.67 electrons, and the two across it 1.66 each on average. These counts move charge from anions to cations, so they compare only between sites with like neighbours, and to about 0.03 electron. In our tests an imbalance of under 0.2 electron followed the gradient poorly.", "At Y1, Y2, Y3, C1 and C2, a coarser mesh of k-points may change the gradient by up to a quarter, or by 0.04 × 10²¹ V/m² where it is small.", "Where the asymmetry is near 1, Vzz's sign and axis say little."]}, "run_times": {"this_property": ["r²SCAN single point with electric field gradients, 2 runs (13 atoms): 17 s (384 k-points) and 24 s (810 k-points) on 16 vCPUs (AMD EPYC).", "r²SCAN single point (13 atoms, 384 k-points): 17 s on 16 vCPUs (AMD EPYC).", "Together these used 15 vCPU-minutes."]}}